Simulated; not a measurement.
{"series": "F in place of O, in a stack of amorphous Ta₂O₅ between TiN(001) electrodes with 5.2 more O per nm², by its depth", "what_changes": "its depth", "about": "These values are gathered from the members' own records, and the series may have further members that aren't given here. A pair of members is compared in the methods that have both. The methods disagree on it if two put it in opposite orders, each by more than any stated margin, and it's otherwise too close to tell if one is within that margin. Signs are counted likewise. A percentage is null where the mean size is within the margin. Agreement between methods doesn't show that they're right.", "quantities": [{"quantity": "the formation energy at the electrode's Fermi level, with atoms from their elements, in eV", "methods_and_checks": ["Plane-wave PAW DFT, with waves that fade out about a cutoff of 510 eV and end at 561, a shifted 2×2×1 k-mesh and 0.2 eV of Gaussian smearing, extrapolated to none. The meta-GGA r²SCAN relaxed all the atoms, and so did the screened hybrid HSE06 for a defect that was put over 3.5 Å into the oxide. The other values, with the meta-GGA LAK's and the GGA PBEsol's, are single points on r²SCAN's structures. Each functional's last run had a search for lower electronic states, and a free spin unless a note says otherwise. A hybrid gives the oxide the widest gap of these, and is the least suited to the metal. Against 10 measured barriers for electrons, in stacks with stoichiometric interfaces, HSE06 was 1.34 eV off on average (42% of their size), mostly too low. That failed our check, as it did no better between like cases than predicting no change. Against 8 measured barriers for electrons, in stacks with oxidised interfaces, HSE06 was 0.80 eV off on average (25% of their size), mostly too low. That failed our check, as it did no better between like cases than predicting no change. A defect's shift of the barrier had the measured sign in 9 of 9 cases in HSE06, as a median over sites, though 7 of those medians were under 0.1 eV. No formation energy or size of a shift was checked. The members also differ in their sites' own bonding. The cell is neutral, so any charge on the defect comes from the electrodes, whose Fermi level sets it. Every value is for this cell's 8.6 × 10¹³ defects per cm², with no correction to a lone defect. Inside the oxide that density favours smaller charges, lowers a positive defect's levels and raises a negative one's. No value has vibrations or temperature."], "members": [{"member": "2.0 Å from the electrode's outer plane at interface 1, where O234 had one Ta and one Ti", "HSE06": -0.52, "LAK": -0.51, "r²SCAN": -0.53, "PBEsol": -0.53}, {"member": "10.6 Å from the electrode's outer plane at interface 1, in the amorphous Ta₂O₅, where O140 had two Ta", "note": "Its charge state is +1 in HSE06, LAK and r²SCAN. In HSE06 the bonding also changed over 5 Å from the defect (O200–Ta254), which is particular to this model, and the bands' shifts include that dipole.", "HSE06": -0.42, "LAK": -0.47, "r²SCAN": -0.49}], "agreement": {"margin": 0.05, "all methods": {"on_each_member's_sign": {"agree": 2, "disagree": 0}, "on_each_pair's_order": {"agree": 0, "disagree": 0, "too_close_to_tell": 1}}, "LAK against HSE06": {"on_each_member's_sign": {"agree": 2, "disagree": 0}, "on_each_pair's_order": {"agree": 0, "disagree": 0, "too_close_to_tell": 1}, "mean_difference": -0.02, "mean_absolute_difference_as_percent_of_the_mean_size": 6.4, "mean_absolute_difference_in_changes_between_members_as_percent_of_their_mean_size": 60.0}, "r²SCAN against HSE06": {"on_each_member's_sign": {"agree": 2, "disagree": 0}, "on_each_pair's_order": {"agree": 0, "disagree": 0, "too_close_to_tell": 1}, "mean_difference": -0.04, "mean_absolute_difference_as_percent_of_the_mean_size": 8.5, "mean_absolute_difference_in_changes_between_members_as_percent_of_their_mean_size": 60.0}}}]}